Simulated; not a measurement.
{"step": "Rh(CH2CHCH2)(CO)2* → Rh(CH2CHCH2)(CO)* + CO*", "covered_by": "CH3*, 6 in the cell, or 5.9 a nm²", "face": "RhAl(110)", "about": "Part of a network of reactions for the thermal atomic layer deposition of RhAl on itself. The slab was cut from the crystal at rev-vdW-DF2's lattice (a = 2.990 Å), and is 6.4 Å thick, with its lowest 50% of atoms held and Al and Rh outermost. In rev-vdW-DF2 it had the lowest surface energy of 8 endings of 5 low-index faces that aren't polar, each in its smallest cell, at chemical potentials midway between those of the film's equilibria with its two neighbouring solids. In rev-vdW-DF2's tests of this slab with Cl, CO and an adatom, a finer k-mesh than the energies' moved an energy of adsorption by up to 0.04 eV (2.3%), a wider cell (where the site was the same) by 0.009 eV (0.5%), and more held layers by 0.06 eV (3.7%), where the percentages are of those energies' mean size.", "method": "Plane-wave PAW DFT in our DFT code. rev-vdW-DF2 made the structures and vibrations, from starts that learned potentials proposed, and r²SCAN+rVV10, optB88-vdW and RPBE are single points on those structures. optB88-vdW is close kin to rev-vdW-DF2, so their agreement shows little. RPBE has no dispersion, so it binds large fragments too weakly, to the slab and to each other. A star marks what is adsorbed. Energies are electronic, with no zero-point energy unless they say so. PET-MAD ran with D3 dispersion. The slab is Al32Rh32, with its lowest 32 atoms held, in a cell of 1.01 nm² by 25 Å, with a dipole correction. Its k-mesh is 2×2 shifted for structures and 3×3 for energies, which are extrapolated from a Gaussian smearing of 0.2 eV. Each energy had a search for lower electronic states. rev-vdW-DF2's also tested for a magnet, and the other methods have spin only where it found one. In a bond or a structure the slab's atoms are marked (s) and the layer's (l), and z is from the slab's highest atom under the layer alone. Atoms count as bonded within 1.22 times the sum of their covalent radii plus 0.1 Å, and hollows of different stacking aren't told apart. Wavenumbers are with the slab held still, so by the reduced mass the stretch of a bond to one of its atoms is too low, by up to about half where that atom is much the lighter. The layer is held still too, so the stretch of a heavy atom's bond to one of its light atoms can be several times too low. The layer's copies are spectators, and whatever the equation names is added to them. Every structure has that same count, which stay whole on the slab but are arranged anew, and its energy is taken against the layer alone, as its own search arranged it, which needn't be the lowest way. What is added can squeeze the spectators into the rest of a small cell, which can cost more than on a wide face at this coverage. Only a metal atom that is added, bare or in a complex, may bond to spectators, and not if one of its ligands is their like. Any other bond to one counts as another species, and so as another step. Whether such a layer would form, or last at a process's temperature, isn't tested here. Each reactant and product is at its lowest found, in a cell of its own with the whole layer. But Rh(CH2CHCH2)(CO)2* was sought by landing the free molecule, so a lower form may lie behind a barrier. A path may pass through such a form, and the values still count from the given one.", "the_layer_alone_in_rev-vdW-DF2": {"copies_by_their_bonds": {"C to 1 Rh": 4, "C to 1 Al and 1 Rh": 2}}, "search": "The learned potential PET-MAD began 18 scans and 40 guesses with the bonds half made, tried tops in 64 further arrangements of the spectators, and refined the lowest. DFT tried 3 of its lowest paths, and a lower one may exist. Moves between sites, of the spectators too, are taken to be faster than the step.", "known_errors": ["Against 15 barriers of small molecules on Ru, Rh, Ir and NiAl, derived from measurements (three are those of functionals that match molecular beams, one of them RPBE), the mean absolute error was 0.41 eV (46% of the mean size) in rev-vdW-DF2, 0.50 (55%) in r²SCAN+rVV10, 0.35 (39%) in optB88-vdW and 0.16 (18%) in RPBE. On average rev-vdW-DF2 put the 7 from the gas 0.56 eV (77%) too low, the 5 splittings on the surface 0.29 eV (31%) too low and the 3 recombinations 0.28 eV (22%) too high. In rev-vdW-DF2, 29 differences between them of over 0.2 eV (0.87 on average) were 58% off, and 86% had the right sign. So rev-vdW-DF2 missed our pass mark (0.2 eV and 25%, with differences under 50% off and 85% right in sign). RPBE met it. Trends between faces are barely tested. No measured case had a halogen, a precursor or a large ligand, or was on Mo or a silicide.", "In all 26 whole reactions that were checked against tabulated enthalpies (of metal halides, carbonyls and RuO₄), all four methods put the way from the gaseous precursor to the film too far uphill, by a mean 1.6 to 1.9 eV a molecule (47% to 57% of the mean size). Their spread doesn't show this error, and how it's shared among the steps is unknown.", "That check is of clean faces. Among spectators only two values were checked, water's binding among O on Ru and CO's barrier to burning among O on Rh (with 0.44 of a layer, against the measured 0.5), and the mean absolute error was 0.18 eV (20% of the mean size) in rev-vdW-DF2, 0.33 (37%) in r²SCAN+rVV10, 0.18 (21%) in optB88-vdW and 0.27 (30%) in RPBE. These are too few for a pass.", "A lower arrangement may exist. A fragment that is no step's reactant has seldom had such a start.", "Of 161 random states and tops on covered faces, a search twice as long from another seed found one lower by over 0.1 eV for 29 (18%), by 1.12 eV at most, and only a higher one for 25. It found one for 1 of the 2 that had none.", "In 14 random cases with no spin in the narrower cells, VASP's r²SCAN+rVV10 gave the saddles' heights over their two ends within 0.008 eV of this program's on average (1.0% of their mean size), and 0.04 eV at worst."], "outcome": "The top is a saddle that was converged on DFT's forces, with a negative curvature along its mode. DFT relaxations from its two sides gave the structures before and after it. Those could stop at 0.05 eV/Å, so either may be a shelf and no true minimum.", "top_above_the_reactants_eV": {"covered": {"rev-vdW-DF2": 0.36, "r²SCAN+rVV10": 0.36, "optB88-vdW": 0.35, "RPBE": 0.32, "range": "0.04 eV, 12% of their mean size (0.01 eV without RPBE)"}, "clean": {"rev-vdW-DF2": 0.28, "r²SCAN+rVV10": 0.27, "optB88-vdW": 0.26, "RPBE": 0.2}}, "top_above_the_free_molecule_eV": {"covered": {"rev-vdW-DF2": -1.81, "r²SCAN+rVV10": -2.31, "optB88-vdW": -1.75, "RPBE": 0.54, "range": "2.85 eV, 178% of their mean size (0.56 eV without RPBE)", "signs": "differ, but only by RPBE's"}, "clean": {"rev-vdW-DF2": -2.67, "r²SCAN+rVV10": -3.05, "optB88-vdW": -2.63, "RPBE": -1.27}}, "rise_of_the_top_from_the_clean_face_eV": {"rev-vdW-DF2": 0.87, "r²SCAN+rVV10": 0.75, "optB88-vdW": 0.88, "RPBE": 1.8, "range": "1.05 eV, 98% of their mean size (0.13 eV without RPBE)", "signs": "agree"}, "entrance": "PET-MAD pressed the molecule through the layer onto the slab and lifted it off in several ways, and DFT relaxed only the highest point of the lowest one or two, with the height of its centre held and springs that keep its bonds from stretching far, which can raise it. A point whose layer then moved by over 0.8 Å is passed over, so the easiest way in may be lower. It lay 3.4 Å from the slab, and at -0.17 eV against the free molecule in rev-vdW-DF2. So no clear barrier over the gas was seen, but the potential may hide one further in. The layer moved by up to 0.6 Å in that relaxation, so a point further in may lie higher.", "rates": {"about": "By transition-state theory, at kT/h over the highest in free energy of the top and the two sides, with no tunnelling, diffusion or count of equivalent paths. Where two fragments meet, a constant is per site, and is to be multiplied by both coverages. The adsorbate's atoms vibrate harmonically on a rigid slab, with imaginary modes and those under 50 cm⁻¹ raised to that, which understates the entropy of what is loosely bound. They leave out the layer's own vibrations and the entropy of its arrangements. The products apart have no energy here, so no rise to them is counted.", "°C": [200, 300, 400], "forward": {"rev-vdW-DF2_zero_point_change_to_the_top_eV": -0.01, "rev-vdW-DF2_prefactor_over_the_top_at_300_°C_per_s": "4.4e+12", "log10_rate_constant_per_s": {"rev-vdW-DF2": [8.9, 9.6, 10.1], "r²SCAN+rVV10": [8.9, 9.6, 10.0], "optB88-vdW": [9.0, 9.6, 10.1], "RPBE": [9.3, 9.9, 10.3], "range": [0.4, 0.3, 0.3], "range_without_RPBE": [0.1, 0.0, 0.1]}}, "from_the_gas": {"about": "Of an ideal gas that is trapped at every collision, and then either leaves or takes this step, on 15 sites a nm². It assumes a free way to where the path begins, which may be a ready hole in the layer, so the real chance may be orders of magnitude lower.", "collisions_per_site_and_s_at_10_Pa": [5700.0, 5200.0, 4800.0], "log10_chance_per_collision_if_the_way_in_is_free": {"rev-vdW-DF2": [0.0, 0.0, 0.0], "r²SCAN+rVV10": [0.0, 0.0, 0.0], "optB88-vdW": [0.0, 0.0, 0.0], "RPBE": [-13.7, -12.5, -11.6], "range": [13.7, 12.5, 11.6], "range_without_RPBE": [0.0, 0.0, 0.0]}}}, "in_rev-vdW-DF2": {"apart": {"Rh(CH2CHCH2)(CO)2*": "Rh to 1 Al and 2 Rh; C to 1 Rh (×2)"}, "along_the_path": {"before": {"eV_against_the_top_on_the_structures_mesh": -0.38, "parting_Rh1–C10_Å": 2.05, "bonded": "Rh to 1 Al and 2 Rh; C to 1 Rh (×2)"}, "top": {"eV_against_the_top_on_the_structures_mesh": 0.0, "parting_Rh1–C10_Å": 2.87, "bonded": "Rh to 2 Al and 1 Rh; C to 1 Rh (×2)"}, "after": {"eV_against_the_top_on_the_structures_mesh": -0.01, "parting_Rh1–C10_Å": 3.1, "bonded": "Rh to 2 Al and 1 Rh; C to 1 Rh (×2)"}}, "at_the_top": {"bonds_to_the_slab_Å": {"Rh1–Al(s)": [2.48, 2.87], "Rh1–Rh(s)": [2.68], "C10–Rh(s)": [1.88], "C12–Rh(s)": [2.05]}, "own_bonds_Å": {"Rh1–C2": 2.2, "Rh1–C5": 2.14, "C2–C5": 1.42, "Rh1–C7": 2.19, "C5–C7": 1.42, "C10–O11": 1.17, "Rh1–C12": 1.96, "C12–O13": 1.19}, "bader_charge_e": -0.83, "bader_charges_e": {"Rh1": -0.15, "C2": -0.09, "C5": -0.05, "C7": -0.12, "C10": 0.88, "O11": -1.14, "C12": 0.77, "O13": -1.14}, "work_function_eV": {"the_layer_alone": 4.5, "with_it": 4.32}, "wavenumbers_cm-1": "25 90 96 111 123 134 142 158 174 228 328 347 359 393 409 419 430 454 509 538 702 746 876 919 926 949 1016 1177 1224 1370 1451 1472 1740 1910 3018 3033 3080 3120 3126", "to_the_nearest_spectators_Å": ["H8–H(l) 2.04", "H3–H(l) 2.06", "O11–H(l) 2.34"], "structure_Å": "Rh1 0.00 0.00 2.06; C2 -0.35 -1.13 3.91; H3 0.21 -2.06 3.83; H4 -1.39 -1.23 4.23; C5 0.34 0.08 4.17; H6 -0.14 0.93 4.65; C7 1.60 0.20 3.54; H8 2.20 -0.71 3.39; H9 2.15 1.14 3.58; C10 0.26 2.86 1.99; O11 0.26 3.08 3.13; C12 -1.88 0.57 2.03; O13 -2.70 0.83 2.86; Al(s) -0.69 -1.98 0.10; Al(s) 1.15 0.37 -0.10; Rh(s) -1.64 0.48 0.00; Rh(s) 0.25 2.83 0.11; H(l) 3.79 0.12 2.42; H(l) 1.27 -3.06 2.37; H(l) 0.93 5.24 2.55"}}, "notes": ["In RPBE the reactant lies above the free molecule at this structure, so barriers and rates from that state mean little there."], "doubts": ["Some of these results are doubtful; see the notes after them."], "notes_on_the_results": {"doubts": ["On a rigid slab the saddle has no imaginary mode, so its lowest one is left out of the rates."]}, "run_times": ["a search for a fragment's layers with the learned potential PET-MAD (120 atoms): 3,419 s on 16 vCPUs (AMD EPYC).", "anneals by molecular dynamics, and relaxations with a learned potential, and not DFT (88 atoms): 93 s on one shared H100.", "relaxations with a learned potential, and not DFT (88 atoms): 2 s on one shared H100.", "rev-vdW-DF2 relaxation of a slab in our DFT code, 5 runs (88 atoms): 100 to 255 s each on 16 vCPUs (AMD EPYC, Intel Xeon).", "rev-vdW-DF2 single point on a slab in our DFT code, with a search for lower electronic states, 4 runs (88 to 101 atoms): 44 to 540 s each on 16 vCPUs (Intel Xeon).", "a search for a fragment's poses with the learned potential PET-MAD (77 atoms): 790 s on 16 vCPUs (AMD EPYC).", "a search for a step's saddles with the learned potential PET-MAD, 2 runs (77 to 101 atoms): 437 to 994 s each on 16 vCPUs (AMD EPYC).", "a search for a fragment's poses among spectators with the learned potential PET-MAD (101 atoms): 1,220 s on 16 vCPUs (Intel Xeon).", "rev-vdW-DF2 search for a saddle and its ends in our DFT code, with the learned potential PET-MAD choosing the steps (101 atoms): 734 s on 16 vCPUs (Intel Xeon).", "r²SCAN+rVV10 single point on a slab in our DFT code, with a search for lower electronic states, 2 runs (88 to 101 atoms): 105 to 168 s each on 16 vCPUs (AMD EPYC, Intel Xeon).", "optB88-vdW single point on a slab in our DFT code, with a search for lower electronic states, 2 runs (88 to 101 atoms): 33 to 54 s each on 16 vCPUs (AMD EPYC, Intel Xeon).", "RPBE single point on a slab in our DFT code, with a search for lower electronic states, 2 runs (88 to 101 atoms): 41 to 79 s each on 16 vCPUs (Intel Xeon).", "rev-vdW-DF2 force constants of an adsorbate by finite differences in our DFT code, 3 runs (101 atoms): 251 to 546 s each on 16 vCPUs (AMD EPYC)."]}